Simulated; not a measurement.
{"series": "Loss of X from IrX3 as a radical, in the gas", "what_changes": "the ligand X", "about": "These values are gathered from the members' own records, and the series may have further members that aren't given here. A pair of members is compared in the methods that have both. The methods disagree on it if two put it in opposite orders, each by more than any stated margin, and it's otherwise too close to tell if one is within that margin. Signs are counted likewise. A percentage is null where the mean size is within the margin. Agreement between methods doesn't show that they're right.", "quantities": [{"quantity": "the reaction's enthalpy at 298 K, in kJ/mol", "methods_and_checks": ["Single points, in Gaussian bases, on PBE0-D3(BJ) structures, with shared vibrational and spin–orbit terms. CCSD(T) is in a triple-zeta basis, with MP2's correction to quadruple zeta. A member may never have been made. The check that follows covers only the members that are marked as within it. On 30 measured transition metals' bond enthalpies (nearly all to F, Cl or methyl, and none of them to Zr or Hf), ωB97M-V is off by a mean of 18 kJ/mol (4.8%), and passes the marks that were set beforehand."], "members": [{"member": "IrF3 (X = F)", "note": "The DFT code warned of IrF3 in CCSD(T) (reference not lowest), so that method's value is less sure.", "ωB97M-V": 293.1, "PBE0-D3(BJ)": 301.8, "r²SCAN-D4": 325.5, "ωB97M(2)": 302.2, "CCSD(T)": 291.9}, {"member": "IrCl3 (X = Cl)", "note": "IrCl2 has a degenerate ground state, whose spin–orbit lowering (about 44 kJ/mol to first order) is treated only roughly, and may be missed in part or wholly. Every method shares that error. The DFT code warned of IrCl3 in CCSD(T) (reference not lowest), so that method's value is less sure.", "ωB97M-V": 228.4, "PBE0-D3(BJ)": 249.5, "r²SCAN-D4": 264.8, "ωB97M(2)": 246.0, "CCSD(T)": 230.5}, {"member": "IrBr3 (X = Br)", "note": "In ωB97M-V the singlet of IrBr3 is only 19 kJ/mol higher, which is too little to be sure of its spin. IrBr2 has a degenerate ground state, whose spin–orbit lowering (about 44 kJ/mol to first order) is treated only roughly, and may be missed in part or wholly. Every method shares that error. The DFT code warned of IrBr3 in CCSD(T) (reference not lowest), so that method's value is less sure.", "ωB97M-V": 176.4, "PBE0-D3(BJ)": 208.5, "r²SCAN-D4": 223.5, "ωB97M(2)": 210.0, "CCSD(T)": 196.1}, {"member": "IrI3 (X = I)", "note": "ωB97M-V's reaction energy is 31 kJ/mol below CCSD(T)'s 202 (both electronic), so the main value is unsure. The methods disagree on the spin of IrI3: the singlet is lower in ωB97M(2). Every value is for the triplet. IrI2 has a degenerate ground state, whose spin–orbit lowering (about 44 kJ/mol to first order) is treated only roughly, and may be missed in part or wholly. Every method shares that error. The DFT code warned of IrI3 in CCSD(T) (reference not lowest), so that method's value is less sure.", "ωB97M-V": 133.3, "PBE0-D3(BJ)": 170.3, "r²SCAN-D4": 180.7, "ωB97M(2)": 178.1, "CCSD(T)": 164.7}, {"member": "Ir(OAc)3 (X = OAc, acetato)", "note": "The DFT code warned of Ir(OAc)2 in CCSD(T) (reference not lowest), so that method's value is less sure. The DFT code warned of OAc in CCSD(T) (other roots, reference not lowest), so that method's value is less sure.", "ωB97M-V": 329.3, "PBE0-D3(BJ)": 309.5, "r²SCAN-D4": 307.7, "ωB97M(2)": 339.8, "CCSD(T)": 330.7}, {"member": "Ir(acac)3 (X = acac, acetylacetonato)", "ωB97M-V": 311.5, "PBE0-D3(BJ)": 304.3, "r²SCAN-D4": 313.8, "ωB97M(2)": 330.1}, {"member": "Ir(tfac)3 (X = tfac, trifluoroacetylacetonato)", "ωB97M-V": 323.7, "PBE0-D3(BJ)": 316.3, "r²SCAN-D4": 327.0, "ωB97M(2)": 342.5}, {"member": "Ir(hfac)3 (X = hfac, hexafluoroacetylacetonato)", "ωB97M-V": 336.3, "PBE0-D3(BJ)": 330.7, "r²SCAN-D4": 342.4, "ωB97M(2)": 355.1}, {"member": "Ir(thd)3 (X = thd, 2,2,6,6-tetramethyl-3,5-heptanedionato)", "ωB97M-V": 340.5, "PBE0-D3(BJ)": 330.5, "r²SCAN-D4": 334.9, "ωB97M(2)": 357.1}, {"member": "Ir(acnac)3 (X = acnac, 4-methylamino-3-penten-2-onato)", "ωB97M-V": 319.3, "PBE0-D3(BJ)": 305.6, "r²SCAN-D4": 304.5, "ωB97M(2)": 340.1}, {"member": "Ir(nacnac)3 (X = nacnac, N,N'-dimethyl-2,4-pentanediiminato)", "ωB97M-V": 361.9, "PBE0-D3(BJ)": 346.8, "r²SCAN-D4": 324.6, "ωB97M(2)": 382.5}, {"member": "Ir(Me-amd)3 (X = Me-amd, N,N'-dimethylacetamidinato)", "ωB97M-V": 269.4, "PBE0-D3(BJ)": 264.0, "r²SCAN-D4": 248.9, "ωB97M(2)": 287.8}, {"member": "Ir(iPr-fmd)3 (X = iPr-fmd, N,N'-diisopropylformamidinato)", "ωB97M-V": 293.0, "PBE0-D3(BJ)": 277.5, "r²SCAN-D4": 263.7, "ωB97M(2)": 306.2}, {"member": "Ir(iPr-amd)3 (X = iPr-amd, N,N'-diisopropylacetamidinato)", "ωB97M-V": 316.7, "PBE0-D3(BJ)": 293.8, "r²SCAN-D4": 278.8, "ωB97M(2)": 326.5}, {"member": "Ir(guan)3 (X = guan, N,N'-diisopropyl-2-dimethylamidoguanidinato)", "ωB97M-V": 298.0, "PBE0-D3(BJ)": 273.7, "r²SCAN-D4": 257.6, "ωB97M(2)": 304.6}, {"member": "Ir(triaz)3 (X = triaz, 1,3-diisopropyltriazenido)", "ωB97M-V": 304.7, "PBE0-D3(BJ)": 281.9, "r²SCAN-D4": 268.2, "ωB97M(2)": 318.9}, {"member": "Ir(dmae)3 (X = dmae, 2-dimethylaminoethoxo)", "note": "Without the double hybrid the functionals' values of the reaction energy still span 46 kJ/mol, and no CCSD(T) decides between them.", "ωB97M-V": 229.0, "PBE0-D3(BJ)": 194.5, "r²SCAN-D4": 182.6, "ωB97M(2)": 244.5}, {"member": "Ir(dmap)3 (X = dmap, 1-dimethylamino-2-propoxo)", "note": "Without the double hybrid the functionals' values of the reaction energy still span 48 kJ/mol, and no CCSD(T) decides between them.", "ωB97M-V": 236.2, "PBE0-D3(BJ)": 201.2, "r²SCAN-D4": 188.4, "ωB97M(2)": 251.7}, {"member": "Ir(dmamp)3 (X = dmamp, 1-dimethylamino-2-methyl-2-propoxo)", "note": "Without the double hybrid the functionals' values of the reaction energy still span 52 kJ/mol, and no CCSD(T) decides between them.", "ωB97M-V": 219.8, "PBE0-D3(BJ)": 182.6, "r²SCAN-D4": 167.5, "ωB97M(2)": 233.1}, {"member": "Ir(mmp)3 (X = mmp, 1-methoxy-2-methyl-2-propoxo)", "ωB97M-V": 243.1, "PBE0-D3(BJ)": 209.9, "r²SCAN-D4": 205.6, "ωB97M(2)": 256.6}, {"member": "Ir(dmp)3 (X = dmp, 3-dimethylaminopropyl)", "ωB97M-V": 290.9, "PBE0-D3(BJ)": 275.7, "r²SCAN-D4": 263.9, "ωB97M(2)": 307.6}], "agreement": {"margin": 4.0, "all methods": {"on_each_member's_sign": {"agree": 21, "disagree": 0}, "on_each_pair's_order": {"agree": 172, "disagree": 25, "too_close_to_tell": 13}}, "PBE0-D3(BJ) against ωB97M-V": {"on_each_member's_sign": {"agree": 21, "disagree": 0}, "on_each_pair's_order": {"agree": 187, "disagree": 10, "too_close_to_tell": 13}, "mean_difference": -10.8, "mean_absolute_difference_as_percent_of_the_mean_size": 7.2, "mean_absolute_difference_in_changes_between_members_as_percent_of_their_mean_size": 35.0}, "r²SCAN-D4 against ωB97M-V": {"on_each_member's_sign": {"agree": 21, "disagree": 0}, "on_each_pair's_order": {"agree": 173, "disagree": 24, "too_close_to_tell": 13}, "mean_difference": -13.3, "mean_absolute_difference_as_percent_of_the_mean_size": 10.8, "mean_absolute_difference_in_changes_between_members_as_percent_of_their_mean_size": 55.2}, "ωB97M(2) against ωB97M-V": {"on_each_member's_sign": {"agree": 21, "disagree": 0}, "on_each_pair's_order": {"agree": 197, "disagree": 0, "too_close_to_tell": 13}, "mean_difference": 17.5, "mean_absolute_difference_as_percent_of_the_mean_size": 6.3, "mean_absolute_difference_in_changes_between_members_as_percent_of_their_mean_size": 12.6}, "CCSD(T) against ωB97M-V": {"on_each_member's_sign": {"agree": 5, "disagree": 0}, "on_each_pair's_order": {"agree": 10, "disagree": 0}, "mean_difference": 10.7, "mean_absolute_difference_as_percent_of_the_mean_size": 4.8, "mean_absolute_difference_in_changes_between_members_as_percent_of_their_mean_size": 16.4}}}, {"quantity": "the length of the bond that breaks, in Å", "methods_and_checks": ["Relaxed in PBE0-D3(BJ), in the DFT code. On 33 measured gas-phase bond lengths, PBE0-D3(BJ) is off by a mean of 0.009 Å (0.5%), and passes the marks that were set beforehand."], "members": [{"member": "IrF3 (X = F)", "PBE0-D3(BJ)": 1.843}, {"member": "IrCl3 (X = Cl)", "PBE0-D3(BJ)": 2.174}, {"member": "IrBr3 (X = Br)", "PBE0-D3(BJ)": 2.311}, {"member": "IrI3 (X = I)", "PBE0-D3(BJ)": 2.483}]}]}